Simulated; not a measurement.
{"formula": "SrMg2Bi2", "space_group": "P-3m1", "property": "point defect", "of": {"defect": "Bi vacancy"}, "method": {"name": "r²SCAN+rVV10 supercell at one k-point, searched from several starting structures in PBEsol, corrected for its size, and set against HSE06's band edges", "program": "VASP 6.6.1, with our DFT code for the band edges and the permittivity, and pydefect 0.10.1 for the correction", "known_error": "Seven anion vacancies' levels were 0.6 eV from measured ones on average; formation energies were 0.5 eV off for Schottky and Frenkel pairs, nearly all in halides, and a like calculation of neutral oxygen vacancies was 0.8 eV off."}, "notes": ["Charges from +3 to −1 were calculated, in a supercell of 50 atoms whose images lie 11.5 Å apart. There, at one mean-value k-point, away from Γ, VASP relaxed 13 defect structures with PBEsol, and then, with r²SCAN+rVV10, the best at each charge that the defect held. A relaxation stops, often at its first step in the second functional, once it is predicted to gain under 4 meV more in the first or 8 meV in the second, and that gain is counted. One that runs out of steps may have up to 50 meV left. The size correction (after Kumagai and Oba) uses a static permittivity of 15.0 to 16.3 by axis.", "The remaining notes are on the crystal's structure and ground state.", "The ground state's two gaps alone don't show whether spin–orbit coupling has inverted the bands.", "Without spin–orbit coupling, the gap in r²SCAN+rVV10 of a compound of Pb, Bi or Po can be far wider than the real one, as it is in PbTe and Bi₂Te₃.", "With spin–orbit coupling a gap in r²SCAN+rVV10 is usually too narrow, unless the bands are inverted, so it needn't be nearer the real one than the gap without."], "caution": "Some of these results are doubtful; see the notes after them.", "structure": {"cell": {"a": 4.798, "c": 7.936}, "sites": [["Sr", "1a", 0, 0, 0], ["Mg", "2d", "1/3", "2/3", 0.3742], ["Bi", "2d", "1/3", "2/3", 0.7467]], "relaxed_in": "r²SCAN+rVV10", "starting_structure": "a calculated one from the Materials Project"}, "values": {"host_band_gap_eV": 1.13, "stable_charges": [1, 0], "transition_levels": [{"charges": "+1/0", "above_valence_band_eV": 0.94, "below_conduction_band_eV": 0.18}], "formation_energy_with_fermi_level_at_valence_band_top_eV": {"+3": 2.02, "+2": 1.29, "+1": 1.19, "0": 2.13, "-1": 3.52}, "formation_energy_with_fermi_level_in_mid_gap_eV": 1.76, "growth_for_these_energies": {"favours_the_defect": "most", "chemical_potentials_from_elements_at_0_K_eV": {"Bi": -1.35}, "in_equilibrium_with": ["elemental Mg", "solid Sr₂MgBi₂ from OQMD"]}, "opposite_growth": {"chemical_potentials_from_elements_at_0_K_eV": {"Bi": 0.0}, "in_equilibrium_with": ["elemental Bi"], "adds_to_formation_energy_eV": 1.35}, "unpaired_electrons": {"+1": 0, "0": 1}, "capture_of_a_carrier": {"charge_before": 0, "captures": "hole", "zero_phonon_line_eV": 0.94, "relaxation_energy_eV": 0.23, "mean_phonon_energy_meV": 20, "huang_rhys_factor": 11.5, "classical_barrier_to_nonradiative_capture_eV": 0.56, "emission_peak_if_radiative_eV": 0.71, "emission_width_at_300_K_eV": 0.26}}, "ground_state": {"method": "r²SCAN+rVV10", "program": "our DFT code", "energy_above_hull_meV_per_atom": 0, "magnetic_order": "none"}, "notes_on_the_results": {"notes": ["Aligned by the mean electrostatic potential, HSE06's valence-band top lies 0.15 eV below r²SCAN+rVV10's, and its conduction-band bottom 0.12 eV below r²SCAN+rVV10's, whose gap is 1.10 eV with the supercell's settings. These values leave out spin–orbit coupling, which narrows the ground state's gap by 0.57 eV. Unless it is said below, a deep level stays put while those edges move, so its depth changes by that edge's shift.", "No negative state was found to be stable in the gap (though the crossing (0/−1) lies only 0.26 eV inside the conduction band).", "At a charge of +1, its 4 nearest Mg (at first 2.94 Å away) move about 0.1 Å inwards, and its 3 nearest Sr (at first 3.42 Å away) move about 0.1 Å outwards. At a charge of 0, with one unpaired electron and 34% of the atoms' spin on two Mg, its 4 nearest Mg (at first 2.94 Å away) move about 0.2 Å inwards, and its 3 nearest Sr (at first 3.42 Å away) move by under 0.05 Å on average.", "At a charge of 0 the defect can capture a hole from the valence-band top, which frees 0.94 eV. The atoms then move, by 2.9 amu^½ Å in mass-weighted distance, and give 0.23 eV to phonons, so the emission peaks at 0.71 eV. Of that relaxation, 0.05 eV is the correction for the cell's size, mostly for the ions' polarisation beyond it. The motion and its forces are only those within the cell. By the forces that set off that motion, the phonons' mean energy is 20 meV, and so the Huang–Rhys factor is 12. That makes the band 0.16 eV wide at half its height in the cold, and 0.26 eV at 300 K. The two states' parabolas cross 0.56 eV up, which is the classical barrier to capture without light. Any error in HSE06's gap passes into these energies. Stiff modes rule the phonons' mean energy, so the Huang–Rhys factor is a lower bound. In our tests in GaN, this method's emission peaks were 0.15 to 0.9 eV too low.", "At a charge of +3, where it isn't stable, the last carriers may be the band's own, which only so small a cell holds near the defect."]}, "run_times": {"this_property": ["Our DFT code, r²SCAN single point, 2 runs (5 atoms): 4 s (75 k-points) and 8 s (288 k-points) on 4 vCPUs (AMD EPYC).", "Our DFT code, r²SCAN single point with band energies, 2 runs (5 atoms, 75 k-points): 6 s (bands at 19 k-points) and 8 s (bands at 68 k-points) on 4 vCPUs (AMD EPYC).", "Our DFT code, HSE06 single point with band energies (5 atoms, 144 k-points, bands at 1 k-point): 36 s on 16 vCPUs (AMD EPYC).", "Our DFT code, r²SCAN single point with band energies (5 atoms, 144 k-points, bands at 4 k-points): 7 s on 4 vCPUs (AMD EPYC).", "Our DFT code, r²SCAN DFPT Γ-point phonons, permittivity and Born charges with their ground state (5 atoms, 196 k-points, 847-point k-mesh for the density and further k-points of its own for the field's response): 48 s on 16 vCPUs (AMD EPYC).", "pydefect, finite-size charge corrections, 16 runs: 2 to 3 s each on 4 vCPUs, summing to 35 s.", "Its runs, timed or not, include those on the perfect crystal, and any on an element, but not those behind its hull of competing phases."]}}